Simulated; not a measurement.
{"formula": "HfMo2Mn9", "space_group": "Cm", "property": "magnetic moments under pressure", "method": {"name": "r²SCAN, from cells of slightly less and more volume with the shape and atoms relaxed, at 0 K", "program": "dft", "known_error": "In our tests of r²SCAN on three strongly magnetic metals, the net moment's fall with pressure was within 12% of the measured one in two of them, but three times too small in YFe₂, and in 29 crystals whose d ln m/d ln V was 1 or more, another meta-GGA found no magnetic order in half, and typically differed by a factor of two in the rest."}, "notes": ["r²SCAN can give V, Cr or Mn moments that are too large, or that the real metal lacks, and may then make it far too soft. In one test, on ten metals in which a third or more of the atoms were of those elements and had at least 1 μB, three bulk moduli were 24 to 43% below the measured ones, and the rest within 18%.", "The values leave out spin–orbit coupling.", "The remaining notes are on the crystal's structure and ground state.", "A non-collinear magnetic order, of which none was calculated, may be lower.", "r²SCAN can give a metal moments that are too large, or that the real one lacks, and can choose the wrong order.", "r²SCAN's large moments on Mn made several metals' volumes over 5% too large in our tests."], "caution": "The crystal's structure or ground state is in some doubt; see the notes after the results.", "values": {"log_moment_slope_with_log_volume": 2.04, "hydrostatic_bulk_modulus_GPa": 87.0}, "structure": {"cell": {"a": 8.372, "b": 5.014, "c": 8.507, "beta": 109.94}, "sites": [["Hf", "2a", 0, 0, 0], ["Mo", "2a", 0.1241, 0, 0.4382], ["Mo", "2a", 0.8313, 0, 0.562], ["Mn", "2a", 0.3365, 0, 0.0039], ["Mn", "2a", 0.3745, 0, 0.7361], ["Mn", "2a", 0.4774, 0, 0.501], ["Mn", "2a", 0.5671, 0, 0.2647], ["Mn", "2a", 0.6613, 0, 0.9983], ["Mn", "4b", 0.1308, 0.2459, 0.741], ["Mn", "4b", 0.3092, 0.2517, 0.261]], "relaxed_in": "r²SCAN", "starting_structure": "a calculated one from the Alexandria database"}, "ground_state": {"method": "r²SCAN", "program": "dft", "energy_above_hull_meV_per_atom": 170, "magnetic_order": "ferrimagnetic", "kind_of_order_is_decided_in_this_method": false}, "notes_on_the_results": {"notes": ["With 2% less and more volume (steps of 0.02 in ln V), and the shape and atoms relaxed, in the same magnetic order, the pressure changes by +1.63 and −1.85 GPa, which is a bulk modulus of 87.0 GPa. Each 1% of volume changes a by 0.27%, b by 0.43% and c by 0.30%, and the angles too.", "The integral of the spin density's size, which is 2.28 μB per atom, changes by −4.45% when squeezed and by +3.72% when stretched, so d ln m/d ln V is 2.04. The net moment changes by −0.357 and +0.185 μB per formula unit.", "The remaining notes are on the crystal's structure and ground state.", "The crystal's relaxation began in space group R-3m with 12 atoms in the primitive cell, and didn't keep that symmetry.", "The magnetic order is undecided, since the runs disagree on how the lowest states rank.", "Against the structure on which the magnetic orders were first compared, the lowest one's relaxation strains the crystal by up to 2.5% and shifts atoms by up to 0.19 Å."]}, "run_times": {"this_property": ["r²SCAN relaxation in a fixed cell, 9 runs (12 atoms, 500 k-points, spin-polarised): from 72 s (3 steps) to 5.6 min (5 steps) on 16 vCPUs, summing to 34 min."]}}